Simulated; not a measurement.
{"formula": "La4IrGe", "space_group": "C2/c", "property": "Bader charges", "method": {"name": "r²SCAN, with Bader's analysis of the density", "program": "our DFT code", "known_error": "In our tests on over 100 crystals, our DFT code's and VASP's mean charges of an element differed by 0.01 e in the median, and by about 0.3 e at most, in perchlorates, where our DFT code's match a calculation with all the electrons."}, "notes": ["Sites are numbered by element in the order of the structure's list, and are given only where an element's atoms differ by 0.05 e or more.", "A Bader charge is not an oxidation state: in a salt it's usually smaller, and in an alloy it also counts how the atoms share the space.", "Our own script averages the atoms' charges, and gives any maximum of the density on a bond between two like atoms of a non-metal or metalloid to those atoms.", "The values leave out spin–orbit coupling."], "caution": "Some of these results are doubtful; see the notes after them.", "values": {"mean_charges_e": null}, "structure": {"cell": {"a": 9.055, "b": 14.329, "c": 6.382, "beta": 119.73}, "sites": [["La", "8f", 0.1209, 0.1871, 0.0802], ["La", "8f", 0.2157, 0.4359, 0.3107], ["Ir", "4e", 0, 0.0057, 0.25], ["Ge", "4e", 0, 0.6229, 0.25]], "relaxed_in": "r²SCAN", "starting_structure": "a calculated one from the Alexandria database"}, "ground_state": {"method": "r²SCAN", "program": "our DFT code", "energy_above_hull_meV_per_atom": 95, "magnetic_order": "ferromagnetic", "kind_of_order_is_decided_in_this_method": false}, "notes_on_the_results": {"notes": ["A run for this analysis departs from the ground state's: a moment differs by 0.57 μB. So one of the two isn't converged, or they are in different states. For that reason its figures, which follow, don't count as the crystal's values.", "Bader charges, in e, as each element's mean: La +0.93, Ir −1.82 and Ge −1.88.", "Where an element's atoms differ, their charges by site are: La1 +0.84 and La2 +1.01.", "The atoms' regions have mean volumes, in Å³, of: La 29.0, Ir 28.3 and Ge 35.5.", "The remaining notes are on the crystal's structure and ground state.", "The magnetic order is undecided, since a rougher run with opposed spins, which are slight within the atomic spheres, ended near or below parallel spins and wasn't followed up. DFT often gives a metal weak moments that the real one lacks, so this one's may not be real."]}, "run_times": {"this_property": ["Our DFT code, r²SCAN single point with Bader charges, 2 runs (12 atoms, 288 k-points, spin-polarised): 2.5 to 2.8 min each on 16 vCPUs (Intel Xeon)."]}}